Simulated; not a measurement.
{"formula": "Na3Pm2BiSe6", "space_group": "C2/m", "property": "refractive index and optical absorption", "method": {"name": "r²SCAN+rVV10 by independent particles, moved to HSE06's gap, without excitons, local fields, phonons or spin–orbit coupling", "program": "Our DFT code (and our DFT code for the ground state's spin–orbit coupling)", "known_error": "We have no test with 4f electrons held in the core, and in our tests on 54 other crystals with direct gaps over 1.2 eV, it missed the refractive index measured below the gap by 3% on average."}, "notes": ["If p, d or f levels of Bi form a band edge, spin–orbit coupling mixes them, which can brighten a weak or forbidden transition, though not one that parity forbids, and can shrink the spread between polarisations. The 4f electrons of Pm are held in the core, so every transition from or to them is missing, and the real crystal can absorb light below these onsets.", "The onsets share the error of HSE06's gap. In our tests on 56 compounds of Tl, Pb or Bi, HSE06 without spin–orbit coupling missed the measured gap by 0.5 eV on average, and was usually too wide.", "Coordinates of k are in the reciprocal axes of the conventional cell.", "The remaining notes are on the crystal's structure and ground state.", "Pm is calculated as trivalent, with its 4f electrons held in the core, so their moment and levels are left out. Its PAW file is pslibrary's, regenerated with an added f projector that was set by agreement with VASP.", "Without spin–orbit coupling, the gap in r²SCAN+rVV10 of a compound of Pb, Bi or Po can be far wider than the real one, as it is in PbTe and Bi₂Te₃.", "With spin–orbit coupling a gap in r²SCAN+rVV10 is usually too narrow, so it needn't be nearer the real one than the gap without."], "structure": {"cell": {"a": 7.292, "b": 12.629, "c": 7.31, "beta": 109.39}, "sites": [["Na", "2a", 0, 0, 0], ["Na", "4g", 0, 0.3365, 0], ["Pm", "4h", 0, 0.167, 0.5], ["Bi", "2d", 0, 0.5, 0.5], ["Se", "4i", 0.2459, 0, 0.739], ["Se", "8j", 0.2468, 0.3333, 0.7403]], "relaxed_in": "r²SCAN+rVV10", "starting_structure": "a calculated one from the Alexandria database"}, "values": {"refractive_index_at_long_wavelengths": 2.59, "electronic_permittivity": 6.73, "refractive_index_at_589_nm": 2.82, "refractive_index_at_589_nm_by_polarisation": {"perpendicular to the ab plane": 2.67, "along b": 2.89, "along a": 2.9}, "birefringence_at_long_wavelengths": 0.161, "birefringence_at_589_nm": 0.222, "abbe_number": 8.8, "onset_of_direct_absorption_at_1_per_μm_eV": 3.35, "onset_above_band_gap_eV": 0.34, "onset_of_direct_absorption_at_10_per_μm_eV": 3.5, "direct_absorption_at_589_nm_per_μm": 0, "efficiency_of_an_ideal_solar_cell_0.5_μm_thick_by_direct_absorption_percent": 1.8}, "ground_state": {"method": "r²SCAN+rVV10", "program": "Our DFT code, and our DFT code for spin–orbit coupling", "energy_above_hull_meV_per_atom": 1, "magnetic_order_without_4f_moments": "none"}, "notes_on_the_results": {"notes": ["Every transition is moved up by 0.42 eV, which makes the least direct gap 3.28 eV, as in HSE06. The band gap in HSE06 is 3.02 eV, and without phonons nothing is absorbed between the two.", "The transition across r²SCAN+rVV10's least direct gap, at a point near k = (0, 0.8, 0), is weak: its Kane energy 2|p|²/m is 0.32 eV, as a mean over polarisations. The first transition at that point whose mean Kane energy is 1 eV or more lies 0.34 eV higher.", "Some polarisation reaches 1 per μm at 3.30 eV, and at 3.47 eV all of them do, a spread of 0.17 eV. The first polarisation lies along b and the last perpendicular to the ab plane, 90° apart.", "Up to 10 eV, the mean ε₂, smoothed by 0.1 eV, has peaks of 16 at 4.3 eV and 8.2 at 6.3 eV.", "The mean indices, the absorption, its onsets and the efficiency are from n and k averaged over the three principal polarisations, whose permittivities are the eigenvalues of the complex tensor. The electronic permittivity is the mean of those eigenvalues in the static limit, and so needn't be the mean index squared.", "Sunlight (AM1.5G) offers 1.8 mA/cm² above the band gap of 3.02 eV, of which a film 500 nm thick on a mirror, with no reflection at its front, absorbs 0.7 by direct transitions. With only the radiative loss of a perfect absorber with that gap, a film's efficiency would be 1.8%.", "Spin–orbit coupling, which is left out, narrows the least direct gap by an estimated 0.57 eV, and may move the onsets by as much. The Abbe number would be lower, with the edge so near to blue light. A solar cell's efficiency could be far from this one. That estimate is from r²SCAN's gaps with and without the coupling, in our DFT code.", "The remaining notes are on the crystal's structure and ground state.", "The earlier builds can't add it with PAW files that hold 4f electrons in the core. The two runs' gaps are 2.22 eV with the coupling and 2.62 eV without it, and the gap that is given adds that change to the ground state's own."]}, "run_times": {"this_property": ["Our DFT code, HSE06 single point with band energies (12 atoms, 36 k-points, bands at 6 k-points): 3.1 min on 16 vCPUs (Intel Xeon).", "Our DFT code, r²SCAN+rVV10 single point with independent-particle optics (12 atoms, 63 k-points, 148 bands, k·p interpolation between the k-points): 2.2 min on 4 vCPUs (Intel Xeon).", "Our DFT code, r²SCAN+rVV10 single point with independent-particle optics (12 atoms, 63 k-points, 1 k-point for the optics, 36 empty bands): 52 s on 4 vCPUs (Intel Xeon).", "Together these used 62 vCPU-minutes."]}}